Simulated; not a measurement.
{"material": "amorphous SiO₂/largely crystalline HfO₂ with an oxide layer of 75% Th and 25% Sr", "family": "dipole layers between amorphous silica and largely crystalline hafnia", "design": {"dopant": "Sr", "codopant": "Th", "share": 75}, "added_cations_1e14_per_cm2": {"Sr": 1.81, "Th": 5.44}, "method": "Learned potentials made this structure. NEP89 quenched the two films, and PET-MAD relaxed them, and then, with every mass set to 25 u, melted the middle of the stack at 5000 K, held it at 3200 K for 4.5 ps, cooled it to 1400 K in 9 ps and then to 100 K, and relaxed it. r²SCAN at 500 eV (PAW, Γ point, dipole correction) then relaxed it for up to 12 steps, towards 0.12 eV/Å. Atoms tagged 0 stayed where the potentials put them, and those tagged 2 moved as one body. The undoped stacks' and crystalline oxides' values were calculated beforehand in the DFT code, with the same PAW files. A threshold shift is the vacuum step of a blank, which is the same stack with a layer of HfO₂, less this stack's.", "check_against_measurements": "This method missed its check: for six elements, differences between mean shifts were 0.32 V off, where 0.25 was allowed and predicting no change gives 0.44. That supports a large change's direction, and not its size. The other quantities are unchecked. Measured with Sr alone, in other stacks: the most negative of five caps of unknown dose (Kirsch et al., Applied Physics Letters, 2008), whose shifts were 0.25 to 0.6 V in size (Sivasubramani et al., VLSI Symposium 2007). No measured shift was compared for Th.", "limits": "There is no silicon channel, gate metal or fixed charge, and the layer was put at the interface by hand. The potentials have no explicit long-range electrostatics. PET-MAD's energies favour large dipoles more than r²SCAN's do, so it probably exaggerates differences between layers. The slab's free faces can set its gap. The melt's height is fixed by an assumed volume for each oxide, which the added thickness mostly repeats.", "note": "This is one small glass. Its step scatters from glass to glass by 0.6 to 1.2 V, depending on the layer, so only the mean of many is a prediction. A state's shares are as the DFT code divides it among the atoms, and another division would give other shares.", "zero_of_the_shifts": "The blank only adds HfO₂ to HfO₂, which should shift nothing, yet its vacuum step lies 0.26 ± 0.05 V from that of the stack with no layer, for an unknown cause. So the zero of these shifts is unsure by about that much, and those from the blank were mostly more negative than the measured ones.", "threshold_shift_of_all_cells_V": {"mean": -0.555, "standard_error": 0.072, "cells": 128, "mean_from_the_stack_with_no_layer": -0.291}, "r2SCAN": {"vacuum_step_hafnia_less_silica_eV": -1.121, "slab_gap_eV": 3.764, "highest_filled_state_shares": {"Si": 0.05, "O": 0.93, "Hf": 0.0, "Sr": 0.02, "Th": 0.0}, "lowest_empty_state_shares": {"Si": 0.01, "O": 0.47, "Hf": 0.17, "Sr": 0.02, "Th": 0.33}, "threshold_shift_V": -0.971, "largest_force_left_eV_per_angstrom": 0.102, "dopants": {"Sr": {"effective_coordination_number": 5.43, "oxygen_bond_angstrom": 2.61, "share_of_its_oxygens_on_Si": 0.85, "share_of_its_oxygens_on_Hf": 0.08}, "Th": {"effective_coordination_number": 6.29, "oxygen_bond_angstrom": 2.367, "share_of_its_oxygens_on_Si": 0.29, "share_of_its_oxygens_on_Hf": 0.74}}, "Si_O_Si_bridges": 42, "oxygens_on_one_Si": 12, "O_O_bonds": 0}, "structure_from_the_learned_potentials": {"cell_angstrom": [10.5, 10.5, 30.0], "elements": "Si O Si Si Si O O O O Si O O Si O O O O O Si O O Si O O Si Si O Si O Si O O O O Si O O Si O Si O O O Si Si O Si Si Si O Si O O O Si O O O O O O O O Si O O O O O Si O O O Hf Hf Hf Hf Hf Hf O Hf O Hf O O O O O Hf Hf O O O O Hf O O O Hf O O O O O Hf O O O O Hf Hf Hf Hf O O O O O O O O Hf O Hf O O O Hf O O O O Hf O O O O Hf O Hf O O Hf O O O O Sr Th O O Th O Th O O O Th O O Th Th O O O Sr", "tags": "1111011000111011111000110010011000100100011110010011110001100100001101111212212111112121222112222111121212112122121122111121122111221122222212221111111111111111111111", "positions_angstrom": [[9.268, 8.621, 12.226], [2.22, 10.49, 11.398], [5.63, 9.06, 11.182], [2.088, 6.918, 9.61], [8.864, 7.868, 6.568], [3.929, 1.604, 14.487], [1.352, 5.58, 10.007], [5.533, 2.681, 6.905], [7.373, 4.471, 6.266], [2.384, 2.802, 9.121], [3.024, 8.629, 13.226], [0.038, 1.201, 12.021], [5.609, 3.687, 11.257], [10.433, 10.126, 8.796], [5.644, 0.185, 10.852], [8.747, 1.133, 10.032], [9.179, 8.115, 10.648], [3.45, 1.754, 9.883], [7.995, 7.563, 9.663], [9.747, 3.645, 5.617], [7.304, 3.575, 8.71], [9.928, 2.061, 5.997], [8.502, 7.602, 13.192], [2.937, 8.111, 15.868], [4.35, 5.27, 9.025], [6.373, 3.944, 7.416], [1.872, 7.779, 11.009], [0.784, 9.171, 7.784], [3.167, 4.187, 8.906], [0.316, 10.252, 16.429], [0.235, 8.88, 12.829], [6.188, 0.344, 5.887], [8.029, 0.079, 7.732], [1.421, 7.861, 8.47], [3.511, 2.768, 13.463], [2.064, 2.247, 7.658], [4.922, 0.519, 8.239], [8.443, 3.794, 12.089], [10.311, 8.581, 6.647], [8.949, 4.845, 6.398], [3.718, 6.763, 9.105], [8.455, 10.102, 12.222], [5.831, 8.894, 12.778], [8.505, 4.564, 9.258], [4.965, 1.186, 9.745], [1.906, 10.106, 7.101], [2.13, 1.106, 6.524], [1.519, 1.443, 11.447], [5.07, 1.144, 6.739], [5.334, 5.141, 7.757], [9.012, 0.998, 11.616], [4.107, 8.748, 10.812], [5.808, 2.503, 10.175], [7.868, 5.955, 9.788], [7.746, 10.481, 6.126], [3.649, 1.097, 5.941], [9.071, 6.394, 5.893], [4.959, 4.954, 10.514], [9.68, 0.866, 16.636], [9.815, 1.931, 7.626], [0.899, 1.515, 5.526], [6.92, 4.301, 11.97], [9.45, 4.824, 7.955], [9.256, 0.728, 8.565], [8.181, 7.773, 8.053], [7.981, 8.925, 5.687], [2.236, 2.453, 12.498], [9.33, 4.568, 13.157], [8.751, 1.072, 5.409], [2.743, 8.962, 11.648], [6.629, 8.265, 10.197], [1.189, 2.471, 10.174], [6.768, 6.353, 18.927], [7.042, 9.203, 24.162], [5.293, 7.784, 19.464], [8.792, 6.619, 23.063], [5.29, 1.367, 23.06], [3.49, 5.115, 20.461], [5.29, 6.617, 23.064], [1.461, 10.489, 15.229], [7.044, 4.928, 20.432], [3.574, 1.202, 18.925], [6.946, 10.491, 20.436], [0.352, 3.862, 18.528], [1.789, 10.498, 24.531], [5.23, 9.167, 20.879], [0.045, 5.21, 22.583], [1.78, 6.361, 20.865], [0.042, 9.206, 24.162], [1.79, 6.617, 23.067], [0.038, 10.46, 22.578], [1.877, 1.157, 20.905], [0.035, 1.415, 19.142], [3.539, 10.455, 22.576], [0.041, 3.954, 24.164], [7.042, 2.48, 22.772], [1.789, 2.804, 24.588], [5.264, 6.407, 20.982], [6.868, 5.466, 17.008], [4.89, 5.666, 16.54], [8.705, 6.438, 20.817], [8.792, 8.055, 24.59], [3.935, 9.137, 18.637], [5.29, 10.496, 24.533], [8.716, 7.478, 18.998], [0.042, 7.736, 22.772], [8.393, 6.884, 17.112], [8.785, 3.905, 20.203], [8.789, 10.496, 24.537], [3.571, 10.326, 20.444], [8.792, 1.368, 23.062], [3.541, 9.204, 24.161], [0.144, 10.451, 20.465], [1.791, 8.057, 24.591], [7.158, 8.859, 19.25], [1.41, 10.017, 17.673], [7.043, 10.454, 22.577], [3.54, 7.73, 22.775], [6.776, 3.906, 18.457], [1.887, 9.169, 20.447], [0.782, 6.511, 14.397], [5.299, 2.496, 19.031], [0.04, 2.488, 22.769], [1.787, 2.469, 19.138], [3.651, 6.548, 18.987], [7.042, 7.73, 22.773], [8.788, 5.246, 24.534], [1.359, 8.446, 14.505], [9.984, 8.972, 19.308], [0.01, 6.422, 18.839], [5.291, 2.804, 24.587], [3.537, 5.203, 22.581], [0.098, 5.019, 20.317], [1.782, 3.854, 20.654], [7.038, 5.204, 22.579], [3.54, 2.481, 22.773], [5.289, 5.245, 24.536], [3.54, 3.952, 24.164], [8.792, 2.805, 24.59], [1.788, 1.369, 23.059], [5.311, 3.879, 20.587], [5.291, 8.055, 24.587], [7.041, 3.952, 24.162], [1.791, 5.247, 24.543], [8.769, 0.682, 20.967], [3.498, 3.839, 18.795], [8.192, 2.17, 12.412], [6.193, 0.671, 13.671], [9.1, 6.298, 14.882], [5.285, 9.722, 15.519], [6.985, 1.304, 18.877], [3.448, 0.353, 16.571], [8.352, 4.288, 16.31], [3.387, 4.04, 16.483], [4.816, 2.964, 12.486], [6.79, 6.505, 15.12], [4.89, 2.435, 16.97], [8.924, 2.644, 18.007], [2.113, 2.29, 17.024], [3.122, 4.166, 14.165], [4.925, 7.772, 14.733], [1.774, 7.881, 18.637], [9.151, 3.898, 10.601], [10.359, 8.713, 15.964], [5.283, 1.201, 20.859], [1.165, 5.056, 12.278]]}, "structure_after_r2SCAN": {"cell_angstrom": [10.5, 10.5, 30.0], "elements": "Si O Si Si Si O O O O Si O O Si O O O O O Si O O Si O O Si Si O Si O Si O O O O Si O O Si O Si O O O Si Si O Si Si Si O Si O O O Si O O O O O O O O Si O O O O O Si O O O Hf Hf Hf Hf Hf Hf O Hf O Hf O O O O O Hf Hf O O O O Hf O O O Hf O O O O O Hf O O O O Hf Hf Hf Hf O O O O O O O O Hf O Hf O O O Hf O O O O Hf O O O O Hf O Hf O O Hf O O O O Sr Th O O Th O Th O O O Th O O Th Th O O O Sr", "tags": "1111011000111011111000110010011000100100011110010011110001100100001101111212212111112121222112222111121212112122121122111121122111221122222212221111111111111111111111", "positions_angstrom": [[9.169, 8.65, 12.118], [2.104, 10.5, 11.314], [5.555, 9.08, 11.154], [2.084, 6.894, 9.579], [8.864, 7.868, 6.568], [3.743, 1.65, 14.29], [1.322, 5.559, 9.932], [5.533, 2.681, 6.905], [7.373, 4.471, 6.266], [2.384, 2.802, 9.121], [2.835, 8.702, 13.199], [-0.045, 1.222, 12.007], [5.604, 3.72, 11.232], [10.433, 10.126, 8.796], [5.623, 0.199, 10.824], [8.705, 1.147, 10.009], [9.127, 8.172, 10.545], [3.447, 1.772, 9.886], [7.924, 7.563, 9.637], [9.747, 3.645, 5.617], [7.304, 3.575, 8.71], [9.928, 2.061, 5.997], [8.418, 7.572, 13.015], [2.612, 8.464, 15.856], [4.35, 5.27, 9.025], [6.373, 3.944, 7.416], [1.851, 7.711, 11.009], [0.784, 9.171, 7.784], [3.167, 4.187, 8.906], [-0.036, 10.571, 16.209], [0.135, 8.915, 12.697], [6.188, 0.344, 5.887], [8.029, 0.079, 7.732], [1.421, 7.861, 8.47], [3.396, 2.865, 13.317], [2.064, 2.247, 7.658], [4.922, 0.519, 8.239], [8.419, 3.788, 12.064], [10.311, 8.581, 6.647], [8.949, 4.845, 6.398], [3.718, 6.763, 9.105], [8.349, 10.113, 12.17], [5.723, 8.953, 12.753], [8.5, 4.571, 9.252], [4.957, 1.21, 9.732], [1.906, 10.106, 7.101], [2.13, 1.106, 6.524], [1.411, 1.46, 11.384], [5.07, 1.144, 6.739], [5.334, 5.141, 7.757], [8.935, 1.006, 11.596], [4.019, 8.805, 10.8], [5.804, 2.526, 10.162], [7.842, 5.954, 9.782], [7.746, 10.481, 6.126], [3.649, 1.097, 5.941], [9.071, 6.394, 5.893], [4.97, 4.998, 10.505], [9.255, 1.116, 16.333], [9.815, 1.931, 7.626], [0.899, 1.515, 5.526], [6.909, 4.33, 11.956], [9.45, 4.824, 7.955], [9.256, 0.728, 8.565], [8.181, 7.773, 8.053], [7.981, 8.925, 5.687], [2.14, 2.534, 12.353], [9.308, 4.556, 13.136], [8.751, 1.072, 5.409], [2.628, 8.988, 11.606], [6.546, 8.241, 10.186], [1.122, 2.417, 10.069], [6.318, 6.692, 18.605], [6.591, 9.568, 23.834], [4.861, 8.144, 19.157], [8.341, 6.984, 22.735], [4.838, 1.733, 22.732], [3.03, 5.492, 20.153], [4.838, 6.982, 22.736], [1.109, 10.737, 15.0], [6.603, 5.29, 20.131], [3.158, 1.575, 18.617], [6.497, 10.837, 20.106], [-0.097, 4.196, 18.212], [1.337, 10.863, 24.203], [4.796, 9.52, 20.58], [-0.406, 5.576, 22.255], [1.325, 6.722, 20.548], [-0.41, 9.571, 23.834], [1.338, 6.983, 22.739], [-0.414, 10.825, 22.25], [1.44, 1.519, 20.579], [-0.397, 1.763, 18.846], [3.087, 10.82, 22.248], [-0.41, 4.319, 23.836], [6.59, 2.846, 22.444], [1.337, 3.169, 24.26], [4.82, 6.772, 20.659], [6.448, 5.711, 16.739], [4.492, 6.077, 16.271], [8.252, 6.81, 20.491], [8.341, 8.42, 24.261], [3.523, 9.523, 18.356], [4.838, 10.861, 24.205], [8.28, 7.816, 18.676], [-0.41, 8.101, 22.444], [7.983, 7.107, 16.818], [8.354, 4.267, 19.923], [8.337, 10.862, 24.209], [3.132, 10.685, 20.131], [8.34, 1.733, 22.734], [3.09, 9.569, 23.833], [-0.29, 10.789, 20.151], [1.339, 8.423, 24.263], [6.72, 9.193, 18.939], [1.037, 10.475, 17.482], [6.591, 10.819, 22.249], [3.088, 8.095, 22.447], [6.378, 4.221, 18.215], [1.451, 9.531, 20.138], [0.62, 6.637, 14.489], [4.847, 2.874, 18.745], [-0.411, 2.853, 22.441], [1.347, 2.817, 18.824], [3.192, 6.916, 18.672], [6.59, 8.095, 22.445], [8.336, 5.611, 24.206], [1.104, 8.614, 14.477], [9.536, 9.316, 19.006], [-0.414, 6.772, 18.514], [4.839, 3.169, 24.258], [3.086, 5.568, 22.253], [-0.346, 5.365, 19.996], [1.326, 4.206, 20.347], [6.587, 5.57, 22.25], [3.088, 2.846, 22.445], [4.837, 5.61, 24.208], [3.088, 4.317, 23.836], [8.341, 3.17, 24.262], [1.336, 1.735, 22.73], [4.858, 4.25, 20.292], [4.84, 8.42, 24.259], [6.59, 4.317, 23.834], [1.339, 5.612, 24.215], [8.316, 1.043, 20.617], [3.044, 4.201, 18.525], [8.117, 2.181, 12.381], [6.054, 0.763, 13.622], [8.839, 6.299, 14.752], [5.026, 9.918, 15.452], [6.494, 1.614, 18.528], [3.116, 0.639, 16.346], [7.952, 4.476, 16.074], [2.887, 4.46, 16.256], [4.764, 3.026, 12.433], [6.518, 6.577, 14.819], [4.448, 2.915, 16.678], [8.48, 2.899, 17.766], [1.712, 2.658, 16.704], [2.993, 4.301, 13.939], [4.676, 7.957, 14.663], [1.329, 8.252, 18.315], [9.149, 3.907, 10.593], [10.121, 8.952, 15.924], [4.847, 1.565, 20.545], [1.063, 5.26, 12.236]]}, "run_times": ["melt and quench of 2 cells with the learned potential PET-MAD, 64 runs (166 atoms): 2,112 to 5,669 s each on 4 vCPUs (AMD EPYC, Intel Xeon).", "r²SCAN relaxation, 128 runs (166 atoms): 172 to 1,540 s each on 16 vCPUs (AMD EPYC, Intel Xeon).", "HSE06 single point, 4 runs (166 atoms): 456 to 964 s each on 16 vCPUs (AMD EPYC, Intel Xeon)."]}